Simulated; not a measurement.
{"formula": "BiInO3", "space_group": "R3c", "property": "infrared spectrum", "method": {"name": "r²SCAN, from the harmonic vibrations at Γ and the Born charges", "program": "dft", "known_error": "In our tests of r²SCAN on 200 measured infrared and Raman lines of 41 crystals, half of the frequencies were within 1.6% and nine in ten within 7%, soft ones worst, but no intensity was compared with a measurement."}, "notes": ["By symmetry, the optical modes are 4A1 + 9E, seen in both Raman and infrared spectra; and 5A2, seen in neither.", "Only a few kinds of bond are examined in naming a mode's motion, so it may also stretch others.", "The lines are at their harmonic, transverse frequencies. Stability away from Γ wasn't calculated. Intensities are areas, averaged over directions and for a mole of the formula as it's written. A relative one has the largest as 100, and is null where symmetry forbids the line. Brackets give the direction of the field that is absorbed. Only the main shares of the kinetic energy are given.", "r²SCAN can greatly overstate the polar distortion of a salt of Pb or Bi, and the frequencies and the static permittivity may then be well off.", "The values leave out spin–orbit coupling.", "The remaining notes are on the crystal's structure and ground state.", "With spin–orbit coupling a gap in r²SCAN is usually too narrow, so it needn't be nearer the real one than the gap without."], "values": {"infrared_active_lines": 13, "strongest_line_cm-1": 239, "its_intensity_km_per_mol": 1836, "total_intensity_km_per_mol": 4668, "highest_polar_longitudinal_frequency_cm-1": 584, "lines": [{"frequency_cm-1": 79, "symmetry": "E (⊥ c)", "relative_intensity": 10, "raman_active": true, "kinetic_energy": "Bi 83%"}, {"frequency_cm-1": 103, "symmetry": "A2", "relative_intensity": null, "raman_active": false, "kinetic_energy": "Bi 76%, In 22%"}, {"frequency_cm-1": 131, "symmetry": "E (⊥ c)", "relative_intensity": 13, "raman_active": true, "kinetic_energy": "Bi 47%, In 41%"}, {"frequency_cm-1": 141, "symmetry": "A1 (∥ c)", "relative_intensity": 5, "raman_active": true, "kinetic_energy": "In 48%, Bi 38%"}, {"frequency_cm-1": 197, "symmetry": "E (⊥ c)", "relative_intensity": 13, "raman_active": true, "kinetic_energy": "In 76%"}, {"frequency_cm-1": 215, "symmetry": "A2", "relative_intensity": null, "raman_active": false, "kinetic_energy": "In 78%, Bi 21%"}, {"frequency_cm-1": 221, "symmetry": "A1 (∥ c)", "relative_intensity": 32, "raman_active": true, "kinetic_energy": "O 85%", "motion": "stretches Bi–O"}, {"frequency_cm-1": 239, "symmetry": "E (⊥ c)", "relative_intensity": 100, "raman_active": true, "kinetic_energy": "O 70%, In 30%", "motion": "stretches Bi–O"}, {"frequency_cm-1": 267, "symmetry": "E (⊥ c)", "relative_intensity": 6, "raman_active": true, "kinetic_energy": "O 97%"}, {"frequency_cm-1": 283, "symmetry": "A2", "relative_intensity": null, "raman_active": false, "kinetic_energy": "O 99%"}, {"frequency_cm-1": 303, "symmetry": "A1 (∥ c)", "relative_intensity": 40, "raman_active": true, "kinetic_energy": "O 90%"}, {"frequency_cm-1": 313, "symmetry": "E (⊥ c)", "relative_intensity": 0, "raman_active": true, "kinetic_energy": "O 98%"}, {"frequency_cm-1": 368, "symmetry": "E (⊥ c)", "relative_intensity": 8, "raman_active": true, "kinetic_energy": "O 99%", "motion": "stretches Bi–O"}, {"frequency_cm-1": 426, "symmetry": "E (⊥ c)", "relative_intensity": 4, "raman_active": true, "kinetic_energy": "O 95%", "motion": "stretches In–O"}, {"frequency_cm-1": 474, "symmetry": "A2", "relative_intensity": null, "raman_active": false, "kinetic_energy": "O 98%", "motion": "stretches Bi–O"}, {"frequency_cm-1": 523, "symmetry": "E (⊥ c)", "relative_intensity": 20, "raman_active": true, "kinetic_energy": "O 95%", "motion": "stretches In–O"}, {"frequency_cm-1": 533, "symmetry": "A1 (∥ c)", "relative_intensity": 2, "raman_active": true, "kinetic_energy": "O 98%", "motion": "stretches In–O"}, {"frequency_cm-1": 619, "symmetry": "A2", "relative_intensity": null, "raman_active": false, "kinetic_energy": "O 100%", "motion": "stretches In–O"}]}, "structure": {"cell": {"a": 5.862, "c": 14.612}, "sites": [["Bi", "6a", 0, 0, 0], ["In", "6a", 0, 0, 0.2165], ["O", "18b", 0.0931, 0.3679, 0.2753]], "relaxed_in": "r²SCAN", "starting_structure": "a calculated one from the Alexandria database"}, "ground_state": {"method": "r²SCAN", "program": "dft", "energy_above_hull_meV_per_atom": 31, "magnetic_order": "none"}, "notes_on_the_results": {"notes": ["The Born charges, as means over directions and each element's atoms, are 4.45 for Bi, 3.40 for In and −2.62 for O. A line's dipole needn't follow from the mean Born charges, since their principal values run from −3.58 to −1.69 for O.", "The remaining notes are on the crystal's structure and ground state.", "Without spin–orbit coupling, a wide gap in r²SCAN of an oxide of Bi is typically within about 10% of the measured edge of absorption."]}, "run_times": {"this_property": ["r²SCAN DFPT Γ-point phonons, permittivity and Born charges with their ground state (10 atoms, 4×4×4 k-mesh, further k-points of its own for the field's response): 20 s on 16 vCPUs (AMD EPYC)."]}}